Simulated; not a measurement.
{"formula": "K2VO2F3", "space_group": "Pnma", "property": "surface energy and band edges", "of": {"face": "(1 0 0)", "termination": "2 O, with K at 0.08 Å, F at 0.38 Å, V at 0.89 Å and KF at 2.15 Å beneath it as cut"}, "method": {"name": "r²SCAN on a slab, with HSE06 for the band edges that are marked so", "program": "dft", "known_error": "In our tests on ten faces, ionisation energies were on average 0.4 eV off in HSE06 and 0.8 in r²SCAN, and up to 1.1 and 1.7 too low (MgO), and seven faces' affinities 0.3 and 0.4 eV off on average, and up to 0.9 and 1.2; the surface energy is untested."}, "notes": ["The band edges are the crystal's own, and leave out the face's states in the gap.", "The cut isn't flat, but goes round some atoms.", "The cut breaks 18.8 K–O (2.89 to 2.96 Å) and 6.3 K–F (2.66 to 2.72 Å) bonds per nm², for the two new faces together.", "The slab is bare and stoichiometric. A learned potential (PET-OMat) chose its cut and starting positions, from which r²SCAN relaxed it, with its middle held. A reconstruction may have been missed.", "The remaining notes are on the crystal's structure and ground state.", "In a chromate or an alkali metal's vanadate, the gap in r²SCAN can be too wide, as four were by 15 to 23% in our tests."], "structure": {"cell": {"a": 7.301, "b": 5.643, "c": 11.335}, "sites": [["K", "4c", 0.0273, 0.25, 0.2147], ["K", "4c", 0.3128, 0.25, 0.9113], ["V", "4c", 0.2973, 0.25, 0.5713], ["O", "8d", 0.1758, 0.0226, 0.6137], ["F", "4a", 0, 0, 0], ["F", "4c", 0.2273, 0.25, 0.4105], ["F", "4c", 0.4677, 0.25, 0.6934]], "relaxed_in": "r²SCAN", "starting_structure": "a calculated one from the Materials Project", "slab": {"atoms": 96, "thickness_A": 21.9, "surface_cell": {"a": 5.64, "b": 11.33, "gamma": 90.0}}}, "values": {"surface_energy_J_per_m2": 0.31, "ionisation_energy_eV": 6.81, "electron_affinity_eV": 3.4, "ionisation_energy_hse06_eV": 7.64, "electron_affinity_hse06_eV": 2.84, "gap_at_face_eV": 2.91, "filled_surface_states_above_valence_top_eV": 0.5, "tensile_surface_stress_averaged_over_directions_N_per_m": 0.1, "outer_atoms_move_out_from_slab_middle_A": {"O": -0.03}}, "ground_state": {"method": "r²SCAN", "program": "dft", "energy_above_hull_meV_per_atom": 0, "magnetic_order": "none"}, "notes_on_the_results": {"notes": ["Another cut of this face gives 0.34 J/m²."]}, "run_times": {"this_property": ["The learned potential PET-OMat, first guess at the structure, which DFT may not use (32 atoms): 15 s on 4 vCPUs (AMD EPYC).", "The learned potential PET-OMat, screening and relaxations of candidate slabs, 3 runs (at most 128 atoms): from 7.0 min (1 face) to 23 min (13 faces) on 16 vCPUs (AMD EPYC), summing to 39 min.", "r²SCAN relaxation in a fixed cell, 8 runs (cell with vacuum): from 17 s (32 atoms, 9 k-points, 5 steps) to 1.9 min (96 atoms, 6 k-points, 6 steps) on 16 vCPUs (Intel Xeon), summing to 8.3 min.", "r²SCAN single point, 5 runs (32 atoms): from 28 s (36 k-points) to 51 s (12 k-points, cell with vacuum) on 4 vCPUs (Intel Xeon), summing to 3.0 min.", "r²SCAN single point, 10 runs (cell with vacuum): from 9 s (64 atoms, 3 k-points) to 86 s (96 atoms, 8 k-points) on 16 vCPUs, summing to 7.8 min.", "r²SCAN single point with band energies, 4 runs (cell with vacuum): from 41 s (64 atoms, 12 k-points, bands at 22 k-points) to 2.6 min (96 atoms, 8 k-points, bands at 18 k-points) on 16 vCPUs, summing to 7.1 min.", "r²SCAN single point with band energies (32 atoms, 18 k-points, bands at 1 k-point): 20 s on 4 vCPUs (Intel Xeon).", "HSE06 single point with band energies (32 atoms, 18 k-points, bands at 2 k-points): 56 s on 16 vCPUs (Intel Xeon).", "HSE06 single point, 4 runs (cell with vacuum): from 79 s (64 atoms, 3 k-points) to 6.8 min (64 atoms, 6 k-points) on 16 vCPUs (Intel Xeon), summing to 16 min.", "Together these used 21 vCPU-hours.", "These runs were for 4 cuts of its faces together."]}}